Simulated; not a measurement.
{"formula": "W7MoSe16", "space_group": "P-6m2", "property": "point defect", "of": {"defect": "W on Mo's site"}, "method": {"name": "HSE06 supercell at one k-point, with the atoms held where r²SCAN+rVV10 left them after a search in PBEsol, and corrected for its size", "program": "VASP 6.6.1, with our DFT code for the band gap and the permittivities, and pydefect 0.10.1 for the correction", "known_error": "This sort of defect wasn't checked systematically, but donors' levels deeper than 0.1 eV were 0.3 eV from measured ones on average, and anion vacancies' 0.5 eV."}, "notes": ["Charges from +2 to −2 were calculated, in a supercell of 72 atoms whose images lie 11.4 Å apart. There, at one mean-value k-point, away from Γ, VASP relaxed twelve defect structures with PBEsol, and then, with r²SCAN+rVV10, the best at each charge that the defect held. A relaxation stops, often at its first step in the second functional, once it is predicted to gain under 4 meV more in the first or 8 meV in the second, and that gain is counted. One that runs out of steps may have up to 50 meV left. The size correction (after Kumagai and Oba) uses a static permittivity of 6.4 to 14.8 by axis.", "Where W has a partly filled d or f shell, its levels are less sure, since its structures and spins are r²SCAN's, and a hybrid too can misplace such a shell.", "An electron that might trap itself beside it wasn't sought. Only the nearest neighbours are listed, so longer bonds may be left out."], "caution": "The crystal's structure or ground state is in some doubt; see the notes after the results.", "values": {"host_band_gap_eV": 1.48, "stable_charges": [0], "transition_levels": []}, "structure": {"cell": {"a": 6.602, "c": 13.143}, "sites": [["W", "1a", 0, 0, 0], ["W", "3j", 0.5, 0.5, 0], ["W", "3k", 0.8327, 0.1673, 0.5], ["Mo", "1d", "1/3", "2/3", 0.5], ["Se", "2g", 0, 0, 0.3737], ["Se", "2h", "1/3", "2/3", 0.1267], ["Se", "6n", 0.5001, 0.4999, 0.3734], ["Se", "6n", 0.8333, 0.1667, 0.1267]], "relaxed_in": "r²SCAN+rVV10", "starting_structure": "an ordered model of a disordered alloy, made by putting other elements into a structure from the Materials Project or the Crystallography Open Database and relaxing it with the learned potential PET-OMat"}, "ground_state": {"method": "r²SCAN+rVV10", "program": "our DFT code", "energy_above_hull_meV_per_atom": 0, "magnetic_order": "none"}, "notes_on_the_results": {"notes": ["VASP then ran HSE06 on one of the defect's structures and on the perfect cell, with the atoms held. Those are the states that were stable in r²SCAN or might become so, and the hybrid hasn't tested any other charge. The valence-band top is the perfect cell's highest level, moved by r²SCAN's step from its k-point to the true top, and the gap of 1.5 eV is HSE06's by our DFT code. These values leave out spin–orbit coupling, which narrows the ground state's gap by 0.07 eV.", "The defect is neutral at every Fermi level, with no level found in the gap. No positive state was found to be stable in the gap. No negative state was found to be stable in the gap.", "Counting from the valence-band top, the study from r²SCAN+rVV10's energies, in the same gap, has no level in the gap.", "At a charge of 0, it has 6 Se at 2.53 Å, where Mo had 6 Se at 2.53 Å.", "The remaining notes are on the crystal's structure and ground state.", "At its size, the gap in r²SCAN+rVV10 is typically 20 to 40% too narrow, by our tests, and can be under half the real one."]}, "run_times": {"this_property": ["Our DFT code, r²SCAN single point, 2 runs (24 atoms): 18 s (32 k-points) and 41 s (108 k-points) on 4 vCPUs (AMD EPYC 9R45).", "Our DFT code, r²SCAN single point with band energies (24 atoms, 32 k-points, bands at 40 k-points): 27 s on 16 vCPUs (AMD EPYC).", "Our DFT code, r²SCAN single point with band energies, 3 runs (24 atoms): from 33 s (32 k-points, bands at 8 k-points) to 36 s (75 k-points, bands at 4 k-points) on 4 vCPUs (AMD EPYC), summing to 1.7 min.", "Our DFT code, HSE06 single point with band energies (24 atoms, 32 k-points, bands at 2 k-points): 2.4 min on 32 vCPUs (AMD EPYC).", "Our DFT code, r²SCAN DFPT Γ-point phonons, permittivity and Born charges with their ground state (24 atoms, 75 k-points, further k-points of its own for the field's response): 4.9 min on 16 vCPUs (AMD EPYC).", "pydefect, finite-size charge corrections, 11 runs: 2 to 3 s each on 4 vCPUs (AMD EPYC), summing to 29 s.", "Its runs, timed or not, include those on the perfect crystal, and the semilocal search for the defect's structures."]}}